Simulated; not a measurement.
{"formula": "FrHgSbTe3", "space_group": "P2_1/m", "property": "electric field gradients and quadrupole couplings", "method": {"name": "r²SCAN+rVV10", "program": "dft", "known_error": "These runs use's own PAW data, which differ from the ground state's."}, "notes": ["The gradients are for atoms at rest. Vzz is the tensor's principal value of largest size. A coupling is the size of eQVzz/h, for the isotope's tabulated quadrupole moment Q (Stone, IAEA, INDC(NDS)-0833, 2021). A site's number counts its element's sites in the structure's order.", "Spin–orbit coupling is left out, which can move the gradients at and beside Hg, Sb and Te. In our tests it moved some heavy elements' by next to nothing, and Bi's in Bi₂Se₃ by over half.", "We haven't compared a gradient at Fr and Hg with measurement, so the known error doesn't cover it.", "The remaining notes are on the crystal's structure and ground state.", "Nearly all the compounds of Fr from which the hull is built are copies of like elements' compounds, so a missing competing phase is likelier than usual.", "Without spin–orbit coupling, a narrow gap in r²SCAN+rVV10 of a compound of Sb, Te, Hg or Tl can be too wide as well as too narrow.", "With spin–orbit coupling a gap in r²SCAN+rVV10 is usually too narrow, so it needn't be nearer the real one than the gap without."], "values": {"sites": {"Fr": {"Vzz_1e21_V_per_m2": -8.34, "asymmetry": 0.5}, "Hg": {"Vzz_1e21_V_per_m2": -6.64, "asymmetry": 0.54, "Vzz_axis": "at 16° to its shortest bond (to Te)", "isotope": "201Hg", "quadrupole_coupling_size_MHz": 62.1, "highest_NQR_line_MHz": 32.5}, "Sb": {"Vzz_1e21_V_per_m2": -9.12, "asymmetry": 0.16, "isotope": "121Sb", "quadrupole_coupling_size_MHz": 120, "highest_NQR_line_MHz": 35.7}, "Te1": {"Vzz_1e21_V_per_m2": -14.7, "asymmetry": 0.67}, "Te2": {"Vzz_1e21_V_per_m2": 25.1, "asymmetry": 0.32}, "Te3": {"Vzz_1e21_V_per_m2": -6.0, "asymmetry": 0.07}}}, "structure": {"cell": {"a": 9.684, "b": 4.56, "c": 11.169, "beta": 109.9}, "sites": [["Fr", "2e", 0.231, 0.25, 0.2788], ["Hg", "2e", 0.0806, 0.25, 0.63], ["Sb", "2e", 0.6773, 0.25, 0.1181], ["Te", "2e", 0.1117, 0.25, 0.8913], ["Te", "2e", 0.5276, 0.25, 0.8503], ["Te", "2e", 0.7804, 0.25, 0.4401]], "relaxed_in": "r²SCAN+rVV10", "starting_structure": "a guess, made by putting other elements into another crystal's structure, with its cell estimated from like compounds, by learned potentials and a fit to DFT's volumes"}, "ground_state": {"method": "r²SCAN+rVV10", "program": "dft", "energy_above_hull_meV_per_atom": 0, "magnetic_order": "none"}, "run_times": {"this_property": ["r²SCAN+rVV10 single point with electric field gradients (12 atoms, 80 k-points): 17 s on 4 vCPUs (Intel Xeon)."]}}